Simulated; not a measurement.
{"formula": "Ba3AlS4Cl", "space_group": "Pnma", "property": "band gap under pressure", "method": {"name": "r²SCAN+rVV10, from cells of slightly less and more volume with the shape and atoms relaxed, at 0 K", "program": "dft", "known_error": "In our tests of r²SCAN on nine mostly stiff crystals without moments, the gap's dE/d ln V was on average 1.0 eV from the measured one and its dE/dP 7 meV per GPa, though a soft crystal's error per GPa can be many times that."}, "notes": ["The remaining notes are on the crystal's structure and ground state.", "The gap in r²SCAN+rVV10 is typically 20 to 30% too narrow, by our tests."], "caution": "Some of these results are doubtful; see the notes after them.", "structure": {"cell": {"a": 12.223, "b": 9.564, "c": 8.426}, "sites": [["Ba", "4c", 0.0207, 0.25, 0.0888], ["Ba", "8d", 0.1677, 0.0209, 0.5865], ["Al", "4c", 0.3945, 0.25, 0.8112], ["S", "4c", 0.2151, 0.25, 0.8644], ["S", "4c", 0.4925, 0.25, 0.0349], ["S", "8d", 0.0723, 0.5503, 0.1884], ["Cl", "4c", 0.2687, 0.25, 0.3318]], "relaxed_in": "r²SCAN+rVV10", "starting_structure": "a measured one from the Crystallography Open Database"}, "values": {"gap_slope_with_pressure_meV_per_GPa": 14.7, "gap_slope_with_log_volume_eV": -0.67, "least_direct_gap_slope_with_log_volume_eV": -0.58, "hydrostatic_bulk_modulus_GPa": 45.7}, "ground_state": {"method": "r²SCAN+rVV10", "program": "dft", "energy_above_hull_meV_per_atom": 0, "band_gap_eV": 3.6, "magnetic_order": "none"}, "notes_on_the_results": {"notes": ["With 2% less and more volume (steps of 0.02 in ln V), and the shape and atoms relaxed, the pressure changes by +0.96 and −0.87 GPa, which is a bulk modulus of 45.7 GPa. Each 1% of volume changes a by 0.39%, b by 0.21% and c by 0.40%.", "The r²SCAN+rVV10 gap changes by +13 meV when squeezed and by −14 meV when stretched, so dE/d ln V is −0.67 eV and dE/dP is 14.7 meV per GPa.", "The least direct gap changes by +11 meV when squeezed and by −13 meV when stretched, so its dE/d ln V is −0.58 eV and its dE/dP is 12.7 meV per GPa.", "A slope of under 1 eV in the volume is within the method's error, so even its sign is unsure."]}, "run_times": {"this_property": ["r²SCAN+rVV10 relaxation in a fixed cell, 6 runs (36 atoms, 54 k-points): from 31 s (3 steps) to 49 s (4 steps) on 16 vCPUs (AMD EPYC), summing to 3.9 min.", "r²SCAN+rVV10 single point with band energies, 3 runs (36 atoms, 12 k-points, bands at 21 k-points): 18 to 19 s each on 16 vCPUs (AMD EPYC), summing to 56 s.", "Together these used 77 vCPU-minutes."]}}